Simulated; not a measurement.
{"formula": "Ba2CaB6O12", "space_group": "R-3c", "property": "relaxed structure and formation energy", "method": {"name": "r²SCAN", "program": "dft", "known_error": "On oxides and halides in our tests, it missed measured formation enthalpies by 0.07 eV per atom and volumes by 1% on average. Its competing phases and elements may have used any of our builds. Put on one zero, their energies agreed within 0.13 meV per atom in nine of ten, but about one magnetic run in fifty ended in another state."}, "notes": ["A learned potential took the relaxation's first steps, and DFT finished it. No distortion of lower symmetry was looked for, except any that an order of spins or orbitals brings, so the crystal may be unstable against one.", "The hull is built from a list of measured and predicted phases of these elements, in the same method. Most of those were relaxed by a learned potential and then loosely by DFT, which in a few left the potential's cell as it was.", "A label such as O1 counts that element's sites, in the structure's order.", "The formation energy is relative to bcc Ba, fcc Ca, α-rhombohedral B and O₂ molecules.", "The gap in r²SCAN is typically 20 to 30% too narrow, by our tests."], "values": {"formation_energy_eV_per_atom": -2.914, "energy_above_hull_meV_per_atom": 0, "cohesive_energy_eV_per_atom": 6.6, "band_gap_eV": 5.64, "gap_is_direct": false, "least_direct_gap_eV": 5.81, "density_g_per_cm3": 3.61, "volume_Å3_per_atom": 12.52, "magnetic_order": "none", "dimensions_of_bonding": 3, "is_polar": false, "nearest_neighbours_Å": {"B–O": 1.32, "Ca–O": 2.37, "Ba–O": 2.78}, "neighbours": {"Ba": "9 O (3 at 2.78, 3 at 2.81 and 3 at 2.97 Å)", "Ca": "6 O at 2.37 Å [CaO₆ trigonal prism]", "B": "3 O (1 at 1.32, 1 at 1.40 and 1 at 1.41 Å)", "O1": "1 B at 1.32 Å, 1 Ca at 2.37 Å and 2 Ba at 2.78 and 2.81 Å", "O2": "2 B at 1.40 and 1.41 Å (123° apart) and 1 Ba at 2.97 Å"}, "shortest_distances_of_other_pairs_Å": {"Ba–B": 3.29, "Ba–Ca": 3.69}, "lowest_mixture_of_other_formulas": [{"formula": "BaB2O4", "space_group": "P2_1/c", "share_of_atoms": 0.667, "formation_energy_eV_per_atom": -2.903, "structure_is_from": "our own calculations"}, {"formula": "CaB2O4", "space_group": "Pccn", "share_of_atoms": 0.333, "formation_energy_eV_per_atom": -2.935, "structure_is_from": "the Materials Project"}], "energy_above_that_mixture_meV_per_atom": -1}, "measured": ["Measured on Ba2Ca(BO2)6 (R-3): optical gap 6.97 eV (single crystal, UV transmission cutoff).", "Measured on Ba2CaB6O12 (R-3): volume 12.48 Å³/atom (diffraction)."], "structure": {"cell": {"a": 7.153, "c": 35.59}, "sites": [["Ba", "12c", 0, 0, 0.1462], ["Ca", "6a", 0, 0, 0.25], ["B", "36f", 0.0457, 0.2184, 0.4582], ["O", "36f", 0.0024, 0.2507, 0.7937], ["O", "36f", 0.0437, 0.2107, 0.5428]], "relaxed_in": "r²SCAN", "before_relaxation": {"source": "a calculated one from the Materials Cloud three-dimensional crystals database, as copied in the data set Massive Atomic Diversity", "space_group": "R-3c", "cell": {"a": 7.127, "c": 35.539}, "sites": [["Ba", "12c", 0, 0, 0.1468], ["Ca", "6a", 0, 0, 0.25], ["B", "36f", 0.046, 0.2194, 0.4587], ["O", "36f", 0.0051, 0.2506, 0.7938], ["O", "36f", 0.0441, 0.2124, 0.5422]]}}, "notes_on_the_results": {"notes": ["Through its 9 O, Ba shares a face with 1 Ca, edges with 3 Ba and 3 B, and corners with 3 Ca and 6 B. Through its 6 O, Ca shares faces with 2 Ba, and corners with 6 Ba and 6 B. Through its 3 O, B shares an edge with 1 Ba, and corners with 2 Ba, 1 Ca and 2 B (B–O–B 123°).", "The BaB₂O₄ in the mixture lies 8 meV per atom below a measured form, which is in space group R3c (COD 2015570).", "Another structure of this formula, a measured one (COD 8103484) in space group R-3, lies 3 meV per atom below the crystal, which counts as a tie, and has nearly the same volume.", "No moments survive from a start with parallel spins.", "The band gap is indirect, from a point near k = (0.32, 0.33, 0.84) to Γ. The least direct gap lies at Γ. Here k is in the reciprocal axes of the conventional cell."]}, "run_times": {"relaxation_and_ground_state": ["The learned potential PET-MAD, first guess at the structure, which DFT may not use (42 atoms): 17 s on 4 vCPUs (AMD EPYC).", "r²SCAN single point, 2 runs (42 atoms): 7 s (25 k-points, spin-polarised) and 8 s (108 k-points) on 16 vCPUs (AMD EPYC).", "r²SCAN relaxation (42 atoms, 25 k-points, 5 steps): 6 s on 16 vCPUs (AMD EPYC).", "r²SCAN single point with band energies, 2 runs (42 atoms, 25 k-points): 8 s (bands at 11 k-points) and 11 s (bands at 27 k-points) on 16 vCPUs (AMD EPYC).", "Together these used 12 vCPU-minutes."]}}